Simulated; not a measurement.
{"formula": "Y2Ni16Ga", "space_group": "R3m", "property": "plasma frequency and Fermi velocity", "method": {"name": "r²SCAN", "program": "The DFT code and BoltzTraP2 26.3.1", "known_error": "In our tests on 28 metals, its plasma frequencies missed the measured ones by 13% in the median and were mostly too high, most of all in the magnets Fe and FeSn, at 1.7 and 2.6 times the measured."}, "notes": ["BoltzTraP2 interpolated the bands from 2128 irreducible k-points. The sums over the Fermi surface are at 300 K, without spin–orbit coupling. The plasma frequency is Drude's, unscreened. All electrons are taken to have one mean free path λ, which isn't calculated. Correlations that make electrons heavier are left out.", "These are the figures of the magnetic order that is given, and can change much with that order.", "The remaining notes are on the crystal's structure and ground state.", "r²SCAN can give a metal moments that are too large, or that the real one lacks, and can choose the wrong order."], "structure": {"cell": {"a": 8.231, "c": 12.015}, "sites": [["Y", "3a", 0, 0, 0], ["Y", "3a", 0, 0, 0.3129], ["Ni", "3a", 0, 0, 0.5535], ["Ni", "9b", 0.1675, 0.8325, 0.1425], ["Ni", "9b", 0.1671, 0.8329, 0.4872], ["Ni", "9b", 0.166, 0.834, 0.8318], ["Ni", "18c", -0.0001, 0.2961, 0.6531], ["Ga", "3a", 0, 0, 0.7471]], "relaxed_in": "r²SCAN", "starting_structure": "a calculated one from the Alexandria database"}, "values": {"plasma_frequency_eV": 2.9, "rms_fermi_velocity_1e5_m_per_s": 1.89, "resistivity_times_mean_free_path_1e-16_ohm_m2": 15.6, "lowest_plasma_frequency_eV": 2.65, "highest_plasma_frequency_eV": 3.02, "resistivity_times_mean_free_path_along_best_axis_1e-16_ohm_m2": 14.7, "resistivity_times_mean_free_path_along_worst_axis_1e-16_ohm_m2": 17.9, "spin_polarisation_of_current_percent": 59}, "ground_state": {"method": "r²SCAN", "program": "dft", "energy_above_hull_meV_per_atom": 29, "magnetic_order": "ferromagnetic"}, "notes_on_the_results": {"notes": ["The plasma frequency is 3.02 eV in the ab plane and 2.65 along c, with a root mean square of 2.90.", "The resistivity times λ is 14.7 × 10⁻¹⁶ Ω m² in the ab plane and 17.9 along c, with a harmonic mean of 15.6.", "The mean plasma frequency is 2.59 eV for the majority spin and 1.31 eV for the minority spin, which add in squares. In these sums the two spins have 0.20 and 0.91 states per eV and atom, with root-mean-square velocities of 3.98 and 0.94 × 10⁵ m/s. With one relaxation time, the current's spin polarisation is 59%, in favour of the majority spin."]}, "run_times": {"this_property": ["r²SCAN single point with band energies, 24 runs (19 atoms, 400 k-points, spin-polarised): from 49 s (bands at 100 k-points) to 3.3 min (bands at 236 k-points) on 16 vCPUs, summing to 44 min.", "BoltzTraP2, band interpolation and Boltzmann transport, 5 runs (19 atoms): from 6 s (27 bands, 50 irreducible k-points) to 37 s (27 bands, 2,128 irreducible k-points) on 4 vCPUs (Intel Xeon), summing to 68 s.", "Together these used 12 vCPU-hours."]}}